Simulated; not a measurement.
{"formula": "La3Ag4In4", "space_group": "Immm", "property": "plasma frequency and Fermi velocity", "method": {"name": "r²SCAN", "program": "The DFT code and BoltzTraP2 26.3.1", "known_error": "In our tests on 28 metals, its plasma frequencies missed the measured ones by 13% in the median and were mostly too high, most of all in the magnets Fe and FeSn, at 1.7 and 2.6 times the measured."}, "notes": ["BoltzTraP2 interpolated the bands from 2189 irreducible k-points. The sums over the Fermi surface are at 300 K, without spin–orbit coupling. The plasma frequency is Drude's, unscreened. All electrons are taken to have one mean free path λ, which isn't calculated. Correlations that make electrons heavier are left out.", "These are the figures of the magnetic order that is given, and can change much with that order."], "caution": "The crystal's structure or ground state is in some doubt; see the notes after the results.", "values": {"plasma_frequency_eV": 2.66, "rms_fermi_velocity_1e5_m_per_s": 3.21, "resistivity_times_mean_free_path_1e-16_ohm_m2": 24.3, "lowest_plasma_frequency_eV": 2.17, "highest_plasma_frequency_eV": 3.17, "resistivity_times_mean_free_path_along_best_axis_1e-16_ohm_m2": 18.0, "resistivity_times_mean_free_path_along_worst_axis_1e-16_ohm_m2": 33.4, "spin_polarisation_of_current_percent": 5}, "structure": {"cell": {"a": 4.67, "b": 7.562, "c": 15.762}, "sites": [["La", "2a", 0, 0, 0], ["La", "4j", 0.5, 0, 0.3734], ["Ag", "4h", 0, 0.1888, 0.5], ["Ag", "4i", 0, 0, 0.2157], ["In", "8l", 0, 0.303, 0.3302]], "relaxed_in": "r²SCAN", "starting_structure": "a calculated one from the Alexandria database"}, "ground_state": {"method": "r²SCAN", "program": "dft", "energy_above_hull_meV_per_atom": 74, "magnetic_order": "ferromagnetic", "kind_of_order_is_decided_in_this_method": false}, "notes_on_the_results": {"notes": ["The plasma frequency is 3.17 eV along a, 2.54 along b and 2.17 along c, with a root mean square of 2.66.", "The resistivity times λ is 18.0 × 10⁻¹⁶ Ω m² along a, 26.6 along b and 33.4 along c, with a harmonic mean of 24.3.", "The mean plasma frequency is 1.93 eV for the majority spin and 1.83 eV for the minority spin, which add in squares. In these sums the two spins have 0.33 and 0.34 states per eV and atom, with root-mean-square velocities of 3.30 and 3.12 × 10⁵ m/s. With one relaxation time, the current's spin polarisation is 5%, in favour of the majority spin.", "The remaining notes are on the crystal's structure and ground state.", "The magnetic order is undecided, since the lowest states are too close to rank with confidence. DFT often gives a metal weak moments that the real one lacks, so this one's may not be real."]}, "run_times": {"this_property": ["r²SCAN single point with band energies, 13 runs (11 atoms, 384 k-points, spin-polarised): from 31 s (bands at 51 k-points) to 2.2 min (bands at 452 k-points) on 16 vCPUs, summing to 16 min.", "BoltzTraP2, band interpolation and Boltzmann transport, 5 runs (11 atoms, 13 bands): from 5 s (51 irreducible k-points) to 26 s (2,189 irreducible k-points) on 4 vCPUs (AMD EPYC), summing to 54 s.", "Together these used 4.3 vCPU-hours."]}}